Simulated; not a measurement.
{"formula": "Pd14AgBi", "space_group": "P4/mmm", "property": "relaxed structure and formation energy", "method": {"name": "r²SCAN", "program": "our DFT code", "known_error": "On alloys and other crystals with few anions or none in our tests, it missed measured formation enthalpies by 0.05 eV per atom and volumes by 1.5% on average. Its competing phases and elements may have used any of our builds. Put on one zero, their energies agreed within 0.13 meV per atom in nine of ten, but about one magnetic run in fifty ended in another state."}, "notes": ["A learned potential took the relaxation's first steps, and DFT finished it. No distortion of lower symmetry was looked for, except any that an order of spins or orbitals brings, so the crystal may be unstable against one.", "The values with spin–orbit coupling rest on a further run, with no atom moved. All the others leave it out. In our tests on six compounds, our DFT code and VASP differed by 0.01 eV per atom on average in the coupling's effect on the formation energy.", "The hull is built from a list of measured and predicted phases of these elements, in the same method. Most of those were relaxed by a learned potential and then loosely by DFT, which in a few left the potential's cell as it was.", "In our tests the cohesive energies of 22 transition metals missed by 0.4 eV per atom on average, and a compound carries its elements' errors in proportion.", "Without spin–orbit coupling, which lowers free atoms of Tl, Pb, Bi and Po, the cohesive energy is too high.", "The states at the Fermi level are averaged over about 0.1 eV.", "A label such as Pd1 counts that element's sites, in the structure's order.", "The formation energy is relative to fcc Pd (ferromagnetic in r²SCAN, unlike the real metal; the moments lower that metal by about 10 meV per Pd atom), fcc Ag and rhombohedral Bi.", "Our list of phases has no other structure of this formula, so none was compared."], "structure": {"cell": {"a": 5.609, "c": 7.916}, "sites": [["Pd", "1a", 0, 0, 0], ["Pd", "1c", 0.5, 0.5, 0], ["Pd", "2e", 0, 0.5, 0.5], ["Pd", "2f", 0, 0.5, 0], ["Pd", "8r", 0.2485, 0.2485, 0.2447], ["Ag", "1b", 0, 0, 0.5], ["Bi", "1d", 0.5, 0.5, 0.5]], "relaxed_in": "r²SCAN", "before_relaxation": {"source": "a calculated one from the Alexandria database", "space_group": "P4/mmm", "cell": {"a": 5.683, "c": 7.96}, "sites": [["Pd", "1a", 0, 0, 0], ["Pd", "1c", 0.5, 0.5, 0], ["Pd", "2e", 0, 0.5, 0.5], ["Pd", "2f", 0, 0.5, 0], ["Pd", "8r", 0.2485, 0.2485, 0.2446], ["Ag", "1b", 0, 0, 0.5], ["Bi", "1d", 0.5, 0.5, 0.5]]}}, "values": {"formation_energy_eV_per_atom": -0.076, "energy_above_hull_meV_per_atom": 9, "cohesive_energy_eV_per_atom": 3.99, "band_gap_eV": 0.0, "states_at_fermi_level_per_eV_per_atom": 1.19, "unenhanced_sommerfeld_coefficient_mJ_per_K2_per_mol_of_atoms": 2.81, "density_g_per_cm3": 12.05, "volume_Å3_per_atom": 15.57, "magnetic_order": "none", "formation_energy_with_spin_orbit_eV_per_atom": -0.062, "band_gap_with_spin_orbit_eV": 0.0, "states_at_fermi_level_with_spin_orbit_per_eV_per_atom": 1.16, "dimensions_of_bonding": 3, "is_polar": false, "nearest_neighbours_Å": {"Pd–Pd": 2.76, "Pd–Ag": 2.8, "Pd–Bi": 2.8}, "neighbours": {"Pd1, Pd2 and Pd4": "12 Pd at 2.76 to 2.80 Å [cuboctahedron]", "Pd3": "2 Ag at 2.80 Å, 2 Bi at 2.80 Å and 8 Pd at 2.83 Å [cuboctahedron]", "Pd5": "10 Pd at 2.76 to 2.83 Å, 1 Ag at 2.82 Å and 1 Bi at 2.84 Å [cuboctahedron]", "Ag": "12 Pd (4 at 2.80 and 8 at 2.82 Å) [cuboctahedron]", "Bi": "12 Pd (4 at 2.80 and 8 at 2.84 Å) [cuboctahedron]"}, "shortest_distances_of_other_pairs_Å": {"Ag–Bi": 3.97}, "lowest_mixture_of_other_formulas": [{"formula": "Pd13Bi2", "space_group": "P-1", "share_of_atoms": 0.469, "formation_energy_eV_per_atom": -0.161, "structure_is_from": "our own calculations"}, {"formula": "Pd", "share_of_atoms": 0.406}, {"formula": "PdAg", "space_group": "R-3m", "share_of_atoms": 0.125, "formation_energy_eV_per_atom": -0.076, "structure_is_from": "the Materials Project"}], "energy_above_that_mixture_meV_per_atom": 9}, "notes_on_the_results": {"notes": ["The relaxed crystal is itself among the listed phases, one from Alexandria.", "No lower state came from starting with parallel or opposed spins. The first, coarse run had moments, which died in the relaxation."]}, "run_times": {"relaxation_and_ground_state": ["The learned potential PET-MAD, first guess at the structure, which DFT may not use (16 atoms): 17 s on 4 vCPUs (AMD EPYC).", "Our DFT code, r²SCAN single point, 16 runs (16 atoms): from 22 s (36 k-points, spin-polarised) to 79 s (150 k-points, spin-polarised, light settings) on 4 vCPUs, summing to 13 min.", "Our DFT code, r²SCAN single point, 3 runs (16 atoms): from 21 s to 38 s (both of those: 150 k-points, spin-polarised, light settings) on 16 vCPUs (Intel Xeon), summing to 87 s.", "Our DFT code, r²SCAN relaxation, 2 runs (16 atoms, 150 k-points, spin-polarised, 5 steps): 34 to 54 s each on 16 vCPUs (Intel Xeon).", "Our DFT code, r²SCAN single point with band energies (16 atoms, 245 k-points, bands at 108 k-points): 28 s on 16 vCPUs (Intel Xeon).", "Our DFT code, r²SCAN single point with density of states (16 atoms, 72 k-points, 576-point k-mesh for the density of states): 14 s on 16 vCPUs (Intel Xeon).", "Our DFT code, r²SCAN+SOC single point with density of states (16 atoms, 72 k-points, 576-point k-mesh for the density of states): 45 s on 16 vCPUs (Intel Xeon).", "Together these used 2.0 vCPU-hours."]}}